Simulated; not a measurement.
{"formula": "Sc5GaS4", "space_group": "I4/m", "property": "electric field gradients and quadrupole couplings", "method": {"name": "r²SCAN", "program": "dft", "known_error": "In our tests on 74 crystals, 83 quadrupole couplings of various elements lay typically 10% from the measured ones, and within 25% four times in five, though small ones can be far off."}, "notes": ["The gradients are for atoms at rest. Vzz is the tensor's principal value of largest size. A coupling is the size of eQVzz/h, for the isotope's tabulated quadrupole moment Q (Stone, IAEA, INDC(NDS)-0833, 2021). A site's number counts its element's sites in the structure's order."], "caution": "Some of these results are doubtful; see the notes after them.", "structure": {"cell": {"a": 8.346, "c": 5.277}, "sites": [["Sc", "2a", 0, 0, 0], ["Sc", "8h", 0.2001, 0.4009, 0], ["Ga", "2b", 0, 0, 0.5], ["S", "8h", 0.1, 0.6981, 0]], "relaxed_in": "r²SCAN", "starting_structure": "a calculated one from the Alexandria database"}, "values": {"sites": {"Sc1": {"Vzz_1e21_V_per_m2": -3.99, "asymmetry": 0.0, "isotope": "45Sc", "quadrupole_coupling_size_MHz": 21.2, "highest_NQR_line_MHz": 4.55}, "Sc2": {"Vzz_1e21_V_per_m2": -2.4, "asymmetry": 0.07, "isotope": "45Sc", "quadrupole_coupling_size_MHz": 12.8, "highest_NQR_line_MHz": 2.73}, "Ga": {"Vzz_1e21_V_per_m2": 1.6, "asymmetry": 0.0, "Vzz_axis": "along c (towards a neighbouring Sc)", "isotope": "69Ga", "quadrupole_coupling_size_MHz": 6.6, "highest_NQR_line_MHz": 3.3}, "S": {"Vzz_1e21_V_per_m2": -0.64, "asymmetry": 0.7, "isotope": "33S", "quadrupole_coupling_size_MHz": 1.07, "highest_NQR_line_MHz": 0.577}}}, "ground_state": {"method": "r²SCAN", "program": "dft", "energy_above_hull_meV_per_atom": 17, "magnetic_order": "none"}, "notes_on_the_results": {"notes": ["By Löwdin's projections, Ga's p orbital along the axis of Vzz holds 0.94 electrons, and the two across it 0.98 each on average. These counts move charge from anions to cations, so they compare only between sites with like neighbours, and to about 0.03 electron. In our tests an imbalance of under 0.2 electron followed the gradient poorly.", "At Sc1, Sc2 and S, a coarser mesh of k-points may change the gradient by up to a quarter, or by 0.04 × 10²¹ V/m² where it is small."]}, "run_times": {"this_property": ["r²SCAN single point with electric field gradients, 2 runs (10 atoms): 14 s (1,215 k-points) and 15 s (2,592 k-points) on 16 vCPUs (AMD EPYC).", "r²SCAN single point (10 atoms, 500 k-points): 25 s on 4 vCPUs (AMD EPYC).", "Together these used 9.4 vCPU-minutes."]}}